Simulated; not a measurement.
{"property": "energy of a planar fault", "host": "Be", "host_structure": "hcp", "fault": "extrinsic stacking fault on (0 0 0 1)", "series": ["The extrinsic stacking fault on (0 0 0 1) in hcp crystals", "Planar faults in hcp Be"], "definition": "The energy is the excess over the perfect crystal, for each unit of the fault's area.", "method": "r²SCAN, with plane waves and PAW, in a periodic cell of 15 atoms with no vacuum, and one fault in its 27 Å. The stacking defines the structure, so none was searched for. The atoms and the cell relaxed along the normal, keeping the threefold symmetry. The plane waves faded out smoothly about a cutoff of 300 eV, with Gaussian smearing of 0.2 eV, and energies are taken to zero width. The k-mesh was 49×49×4, shifted off Γ. The DFT code's search for lower electronic states ran on each final structure, and included magnetic ones. PBEsol, RPBE and LDA repeated it as single points on r²SCAN's structures, at 300, 300 and 300 eV. The structures were scaled by 0.997 for PBEsol, 1.008 for RPBE and 0.984 for LDA, which brings the pure host to that functional's own volume. There is no spin–orbit coupling, and no vibration or temperature. Neighbours are listed out to 2.70 Å, or to 1.22 times the nearest one's distance if that is more.", "known_errors": "Against measured intrinsic faults in eight fcc metals, three of them from compilations, the median error was 7% (11 mJ/m²) in r²SCAN, 9% in PBEsol and 21% in RPBE. Other stackings weren't checked, nor any hcp metal but Co. Cells half as long again moved 14 faults' energies by 1.2 mJ/m² (0.5%) on average, and at most by 9 (2.5%). A metal's expansion is an estimate, corrected by its leftover stress and a guessed stiffness, and can differ by 0.05 Å from its relaxed structure's.", "fault_energy_mJ_per_m2": {"r2SCAN": 835, "PBEsol": 785, "RPBE": 797, "LDA": 780}, "agreement": "The methods agree on the sign. They span 55, or 7% of their mean size.", "at_the_fault_r2SCAN": {"energy_for_each_cell_of_the_plane_meV": 230.8, "area_of_that_cell_ang2": 4.43, "expansion_along_the_normal_ang": 0.1, "before_relaxing_mJ_per_m2": 884, "layers_by_cubic_or_hexagonal_stacking": "hhhhhhccchhhhhh", "nearest_inequivalent_atoms": [{"element": "Be", "height_ang": -5.41, "stacking": "hexagonal", "neighbours_ang": "3 Be at 2.205, 3 Be at 2.210, 6 Be at 2.262"}, {"element": "Be", "height_ang": -3.63, "stacking": "hexagonal", "neighbours_ang": "3 Be at 2.205, 3 Be at 2.224, 6 Be at 2.262"}, {"element": "Be", "height_ang": -1.83, "stacking": "cubic", "neighbours_ang": "3 Be at 2.224, 3 Be at 2.250, 6 Be at 2.262"}, {"element": "Be", "height_ang": 0.0, "stacking": "cubic", "neighbours_ang": "6 Be at 2.250, 6 Be at 2.262"}]}, "perfect_crystal_r2SCAN": {"space_group": "P6_3/mmc (194)", "unstrained_cell_to_which_the_indices_refer": {"a_ang": 2.262, "b_ang": 2.262, "c_ang": 3.57, "alpha": 90.0, "beta": 90.0, "gamma": 120.0}, "bulk_modulus_at_fixed_shape_and_sites_GPa": 125, "atoms": [{"element": "Be", "neighbours_ang": "6 Be at 2.211, 6 Be at 2.262"}]}, "structure_r2SCAN": {"space_group": "P-3m1 (164)", "cell_ang": [[2.262, 0.0, 0.0], [1.131, 1.959, 0.0], [0.0, 0.0, 26.873]], "atoms_ang": ["Be 0.000 0.000 -0.051", "Be 2.262 1.306 1.733", "Be 0.000 0.000 3.517", "Be 2.262 1.306 5.301", "Be 0.000 0.000 7.083", "Be 2.262 1.306 8.860", "Be 0.000 0.000 10.661", "Be 1.131 0.653 12.493", "Be 2.262 1.306 14.326", "Be 0.000 0.000 16.127", "Be 2.262 1.306 17.903", "Be 0.000 0.000 19.686", "Be 2.262 1.306 21.470", "Be 0.000 0.000 23.253", "Be 2.262 1.306 25.038"]}, "run_times": ["r²SCAN relaxation of the perfect crystal, in the DFT code (2 atoms): 10 s on 8 vCPUs (AMD EPYC).", "r²SCAN relaxation of a fault, with single points of it and of the perfect crystal, in the DFT code (15 atoms): 163 s on 16 vCPUs (Intel Xeon Platinum 8488C).", "PBEsol search for the perfect crystal's volume, in the DFT code (2 atoms): 5 s on 8 vCPUs (AMD EPYC).", "PBEsol single points on r²SCAN's structures, in the DFT code (15 atoms): 43 s on 16 vCPUs (Intel Xeon Platinum 8488C).", "RPBE search for the perfect crystal's volume, in the DFT code (2 atoms): 5 s on 8 vCPUs (AMD EPYC).", "RPBE single points on r²SCAN's structures, in the DFT code (15 atoms): 64 s on 16 vCPUs (Intel Xeon Platinum 8488C).", "LDA search for the perfect crystal's volume, in the DFT code (2 atoms): 4 s on 8 vCPUs (AMD EPYC).", "LDA single points on r²SCAN's structures, in the DFT code (15 atoms): 25 s on 16 vCPUs (Intel Xeon 6975P-C)."]}